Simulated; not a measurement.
{"formula": "Sc6Ge2SbS3", "space_group": "C2/m", "property": "Mössbauer parameters", "of": {"nucleus": "121Sb"}, "method": {"name": "r²SCAN", "program": "dft", "known_error": "In our tests its isomer shifts missed 16 measured ones by 0.5 mm/s on average, and its quadrupole couplings missed 83 measured ones of various elements, three of them Sb's, by 10% in the median."}, "notes": ["The parameters are for atoms at rest. Velocities are for the γ ray of 37.13 keV. The coupling is eQVzz, for the ground level's tabulated quadrupole moment Q of −543 mb (Stone, IAEA, INDC(NDS)-0833, 2021).", "The isomer shift is against InSb, from the density at the nucleus by a straight line that is fitted to the measured shifts of 16 sites. In our tests that line put InSb itself at +0.47 mm/s, and not at zero. How well it ranks similar crystals hasn't been tested.", "Spin–orbit coupling is left out, which can move the gradients at and beside Sb. In our tests it moved some heavy elements' by next to nothing, and Bi's in Bi₂Se₃ by over half."], "values": {"sites": {"Sb": {"isomer_shift_mm_per_s": 1.34, "quadrupole_coupling_mm_per_s": -0.86, "Vzz_1e21_V_per_m2": 1.96, "asymmetry": 0.69, "Vzz_axis": "along b"}}}, "structure": {"cell": {"a": 16.804, "b": 3.839, "c": 7.734, "beta": 103.56}, "sites": [["Sc", "4i", 0.1685, 0, 0.5826], ["Sc", "4i", 0.1735, 0, 0.0928], ["Sc", "4i", 0.4978, 0, 0.7315], ["Ge", "4i", 0.3332, 0, 0.6656], ["Sb", "2a", 0, 0, 0], ["S", "2c", 0, 0, 0.5], ["S", "4i", 0.3345, 0, 0.1668]], "relaxed_in": "r²SCAN", "starting_structure": "a calculated one from the Alexandria database"}, "ground_state": {"method": "r²SCAN", "program": "dft", "energy_above_hull_meV_per_atom": 48, "magnetic_order": "none"}, "notes_on_the_results": {"notes": ["By Löwdin's projections, Sb's valence shell holds 1.56 s and 4.03 p electrons, of which the p orbital along the axis of Vzz holds 1.32 electrons, and the two across it 1.35 each on average. These counts move charge from anions to cations, so they compare only between sites with like neighbours, and to about 0.03 electron. In our tests an imbalance of under 0.2 electron followed the gradient poorly. In a few test crystals an s electron was worth about −19 mm/s of shift, and a p electron +1."]}, "run_times": {"this_property": ["r²SCAN single point with electric field gradients, 2 runs (12 atoms): 12 s (392 k-points) and 24 s (972 k-points) on 16 vCPUs (AMD EPYC).", "r²SCAN single point (12 atoms, 392 k-points): 17 s on 16 vCPUs (AMD EPYC).", "Together these used 14 vCPU-minutes."]}}